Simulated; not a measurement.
{"series": "α-In₂Se₃-type Ga₂Te₃ (fourfold side down) on one layer, parallel, on a common lattice", "what_changes": "the lower layer", "about": "These values are gathered from the members' own records, and the series may have further members that aren't given here. A pair of members is compared in the methods that have both. The methods disagree on it if two put it in opposite orders, each by more than any stated margin, and it's otherwise too close to tell if one is within that margin. Signs are counted likewise. A percentage is null where the mean size is within the margin. Agreement between methods doesn't show that they're right.", "quantities": [{"quantity": "the binding energy, in meV/Å²"}, {"quantity": "the spacing in the lower hollow, in Å", "methods_and_checks": ["Plane-wave PAW DFT in VASP, for free-standing layers with static nuclei, each in its method's own structure. Any values in HSE06 or the RPA are instead single points on the r²SCAN+rVV10 structures. Each layer's type of structure is assumed, and it may never have been made in that form. r²SCAN+rVV10's steps are 10% off measured ones in bilayers and 20% in thicker stacks, for BN and dichalcogenides. It puts MoS₂'s above those of WS₂, MoSe₂ and WSe₂, where the one study of all four puts it lowest. Barriers, binding energies and gaps weren't checked against measurements, and the one wall's width that was is 51% too large. "], "members": [{"member": "α-In₂Se₃-type Ga₂Te₃ (fourfold side down)", "note": "In r²SCAN+rVV10, rev-vdW-DF2, rev-vdW-DF2 with spin–orbit coupling, optB86b-vdW and LDA a gap is under 0.15 eV, or closed. So small a gap is rough, since the k-mesh and the smearing can move it by a few hundredths of an eV or more. In r²SCAN+rVV10, rev-vdW-DF2, optB86b-vdW and LDA at least one stacking is a semimetal, so the barriers, and any energies from the usual k-points, are rough. Its own record lists a doubt.", "r²SCAN+rVV10": 3.414, "LDA": 3.016}, {"member": "α-In₂Se₃-type Ga₂Te₃ (fourfold side up)", "note": "In rev-vdW-DF2, rev-vdW-DF2 with spin–orbit coupling, optB86b-vdW and LDA a gap is under 0.15 eV, or closed. So small a gap is rough, since the k-mesh and the smearing can move it by a few hundredths of an eV or more. Its own record lists a doubt.", "r²SCAN+rVV10": 3.497, "LDA": 3.183}], "agreement": {"margin": 0.005, "all methods": {"on_each_member's_sign": {"agree": 2, "disagree": 0}, "on_each_pair's_order": {"agree": 1, "disagree": 0}}, "LDA against r²SCAN+rVV10": {"on_each_member's_sign": {"agree": 2, "disagree": 0}, "on_each_pair's_order": {"agree": 1, "disagree": 0}, "mean_difference": -0.356, "mean_absolute_difference_as_percent_of_the_mean_size": 10.3, "mean_absolute_difference_in_changes_between_members_as_percent_of_their_mean_size": 101.2}}}, {"quantity": "the gap in the hollow that is lower in r²SCAN+rVV10, in eV", "methods_and_checks": ["Plane-wave PAW DFT in VASP, for free-standing layers with static nuclei, each in its method's own structure. Any values in HSE06 or the RPA are instead single points on the r²SCAN+rVV10 structures. Each layer's type of structure is assumed, and it may never have been made in that form. r²SCAN+rVV10's steps are 10% off measured ones in bilayers and 20% in thicker stacks, for BN and dichalcogenides. It puts MoS₂'s above those of WS₂, MoSe₂ and WSe₂, where the one study of all four puts it lowest. Barriers, binding energies and gaps weren't checked against measurements, and the one wall's width that was is 51% too large. "], "members": [{"member": "α-In₂Se₃-type Ga₂Te₃ (fourfold side down)", "note": "In r²SCAN+rVV10, rev-vdW-DF2, rev-vdW-DF2 with spin–orbit coupling, optB86b-vdW and LDA a gap is under 0.15 eV, or closed. So small a gap is rough, since the k-mesh and the smearing can move it by a few hundredths of an eV or more. In r²SCAN+rVV10, rev-vdW-DF2, optB86b-vdW and LDA at least one stacking is a semimetal, so the barriers, and any energies from the usual k-points, are rough. Its own record lists a doubt.", "r²SCAN+rVV10": -0.063, "LDA": -0.187}, {"member": "α-In₂Se₃-type Ga₂Te₃ (fourfold side up)", "note": "In rev-vdW-DF2, rev-vdW-DF2 with spin–orbit coupling, optB86b-vdW and LDA a gap is under 0.15 eV, or closed. So small a gap is rough, since the k-mesh and the smearing can move it by a few hundredths of an eV or more. Its own record lists a doubt.", "r²SCAN+rVV10": 0.327, "LDA": -0.04, "HSE06": 0.661}]}]}